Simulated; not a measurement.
{"formula": "PrAu2Al2", "space_group": "P4/nmm", "property": "optical response and colour of a metal", "method": {"name": "r²SCAN", "program": "our DFT code", "known_error": "In our tests on 21 metals, its reflectance near 633 nm missed the measured one by 4 percentage points in the median, but by 19 to 28 in copper, TiN and AuAl₂, and in an earlier test by 38 in VN."}, "notes": ["The spectrum is that of independent particles, without local fields or spin–orbit coupling. The free electrons' damping isn't calculated, but taken as 0.1 eV. The transitions between bands are smeared by 0.1 eV, and their lifetimes, which would smooth peaks and dips, are left out.", "A reflectance is a flat surface's at normal incidence, and the colour is that of its mirror reflection in daylight. They and ε are means over polarisations. The film is free-standing and has that mean ε, and the sunlight is AM1.5G. The sphere is far smaller than the wavelength, and a value for a range is a mean over photon energy. The dip is the lowest clear local minimum from 390 to 750 nm, and its place is only rough.", "r²SCAN puts the filled d bands of Au too high, so any transitions from them begin too low, in a true metal by some tenths of an eV. The 4f electrons of Pr are held in the core, so every transition from or to them is missing.", "The lowest plasmon is taken as the first energy at which ε₁ rises through zero with an ε₂ under 2, or under 5 if that zero is sharp. The strongest peak of energy loss can lie far higher. Over 8 eV ε₁ often grazes zero, so the plasmon can be many eV wide, and another zero could have counted. Its energy hasn't been tested against measurement.", "The remaining notes are on the crystal's structure and ground state.", "Pr is calculated as trivalent, with its 4f electrons held in the core, so their moment and levels are left out. Its PAW file is pslibrary's, regenerated with an added f projector that was set by agreement with VASP.", "The ground state's values with spin–orbit coupling are our DFT code's without it, plus the changes that VASP finds in r²SCAN, since our DFT code can't add it with our PAW files that hold 4f electrons in the core."], "structure": {"origin_choice": 2, "cell": {"a": 4.416, "c": 10.448}, "sites": [["Pr", "2c", 0.25, 0.25, 0.2494], ["Au", "2a", 0.75, 0.25, 0], ["Au", "2c", 0.25, 0.25, 0.6296], ["Al", "2b", 0.75, 0.25, 0.5], ["Al", "2c", 0.25, 0.25, 0.87]], "relaxed_in": "r²SCAN", "starting_structure": "a calculated one from the Materials Project"}, "values": {"unscreened_plasma_energy_of_free_electrons_eV": 5.2, "least_unscreened_plasma_energy_over_polarisations_eV": 4.24, "polarisation_of_plasmon_and_onset": "across c", "lowest_plasmon_eV": 12.44, "interband_onset_eV": null, "reflectance_percent": {"450 nm": 42, "550 nm": 46, "633 nm": 55, "650 nm": 57}, "permittivity_at_633_nm": {"ε1": -4.4, "ε2": 11}, "dip_in_reflectance": {"wavelength_nm": 400, "reflectance_percent": 40}, "interband_ε2": {"0.5 eV": 53, "0.75 eV": 30, "1 eV": 29, "1.25 eV": 26, "1.5 eV": 18, "2 eV": 11, "3 eV": 10, "5 eV": 8.3}, "plasmonic_quality_−ε1/ε2_at_633_nm": 0.39, "colour_CIELAB": {"L*": 75, "a*": 6, "b*": 6, "C*": 9}, "sunlight_absorbed_by_an_opaque_piece_percent": 39, "daylight_through_a_10_nm_film_percent": 39, "width_of_hyperbolic_range_eV": 0.0, "absorption_of_a_small_sphere_in_water_um2_per_um3": {"400 to 700 nm": 22, "700 to 1350 nm": 5.7}, "mean_interband_ε2_from_800_to_2500_nm": 29}, "ground_state": {"method": "r²SCAN", "program": "our DFT code", "energy_above_hull_meV_per_atom": 0, "magnetic_order_without_4f_moments": "none"}, "notes_on_the_results": {"notes": ["The free electrons' plasma energy is 5.20 eV (5.6 across c and 4.2 along c). The plasmon is given for light polarised across c, where the crystal conducts best. That polarisation's ε₁ first rises through zero at 2.60 eV, but with an ε₂ of 11 that is too damped to count as a plasmon. The lowest zero that is sharp, or has little loss, is the plasmon at 12.44 eV.", "For light polarised across c, the ε₂ of the transitions between bands is already over 1 at 0.3 eV, the lowest energy that is looked at, so no onset is given. A clear window, in which it stays under 1 just above the plasmon, is looked for only where the plasmon lies under 5 eV.", "At 633 nm, depending on the polarisation, it reflects 52% across c and 60% along c, a contrast of 8 points.", "The absorption of a small sphere of it in water has no strong, clear peak between 0.5 and 5 eV, but rises to 67 μm² per μm³ by 5 eV. The sphere's plasmon needs ε₁ near −3.5 and a small ε₂.", "From 3.66 eV to 4.17 eV, ε₁ is negative for one polarisation and positive for another, and that is the widest of several such stretches. But to count as hyperbolic it has to be larger in size than ε₂ in both, and no such range is 0.05 eV wide. Within that stretch it comes nearest at 4.04 eV, where ε is −2.1 + 12i across c and 0.72 + 9.8i along c."]}, "run_times": {"this_property": ["Our DFT code, r²SCAN single point with independent-particle optics (10 atoms, 294 k-points, 69 empty bands): 24 min on 4 vCPUs (AMD EPYC)."]}}